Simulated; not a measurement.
{"formula": "Ag8GeS6", "space_group": "Pna2_1", "property": "relaxed structure and ground state", "method": {"name": "r²SCAN0", "program": "dft", "in_general": "The crystal is relaxed with density functional theory in a plane-wave PAW code, using r²SCAN0, a hybrid of r²SCAN with a quarter of exact exchange, with spin. DFT starts from a learned potential's guess (PET-MAD or PET-OMat) where that lies near the starting structure, and from the starting structure too where the guess goes far. A few collinear magnetic orders are tried wherever a moment survives, and the relaxation keeps the starting symmetry unless such an order lowers it. All this is at 0 K, for perfectly ordered crystals, without zero-point energy, spin–orbit coupling, a Hubbard U or long-range dispersion forces. Here r²SCAN relaxes each crystal first and searches its magnetic orders. r²SCAN0 then relaxes it again on a coarser k-mesh, and its energy is corrected to the usual mesh by the change that r²SCAN shows between the two. In HSE06, where we tested it, that leaves an error of about 2 meV per atom in an insulator, and up to 20 in a metal. Where both functionals give a crystal no moments and a gap of over 0.15 eV, and r²SCAN shows that the coarser mesh displaces its structure, that is corrected in the same way.", "caveats": ["r²SCAN0 is meant for wide gaps. In our tests, those that it put under 5 eV were 0.8 eV too wide on average."]}, "structure": {"cell": {"a": 15.208, "b": 7.511, "c": 10.641}, "sites": [["Ag", "4a", 0.0165, 0.0087, 0], ["Ag", "4a", 0.0603, 0.2263, 0.231], ["Ag", "4a", 0.0689, 0.5588, 0.9157], ["Ag", "4a", 0.0864, 0.5946, 0.5898], ["Ag", "4a", 0.1283, 0.2351, 0.7698], ["Ag", "4a", 0.2262, -0.0024, 0.9805], ["Ag", "4a", 0.2271, 0.8767, 0.5833], ["Ag", "4a", 0.2419, 0.6301, 0.8061], ["Ge", "4a", 0.1241, 0.7276, 0.2464], ["S", "4a", 0.0056, 0.7274, 0.1269], ["S", "4a", 0.1133, 0.8095, 0.7626], ["S", "4a", 0.1236, 0.2623, 0.0054], ["S", "4a", 0.121, 0.4911, 0.3695], ["S", "4a", 0.1273, 0.9655, 0.3699], ["S", "4a", 0.2408, 0.726, 0.1249]], "relaxed_in": "r²SCAN0", "starting_structure": "a measured one from the Crystallography Open Database", "before_relaxation": {"space_group": "Pna2_1", "cell": {"a": 15.149, "b": 7.476, "c": 10.589}, "sites": [["Ag", "4a", 0.0169, 0.0104, 0], ["Ag", "4a", 0.0622, 0.2257, 0.2348], ["Ag", "4a", 0.0677, 0.5617, 0.9165], ["Ag", "4a", 0.0813, 0.5908, 0.5939], ["Ag", "4a", 0.127, 0.2231, 0.7741], ["Ag", "4a", 0.2237, 0, 0.9797], ["Ag", "4a", 0.2273, 0.8842, 0.5822], ["Ag", "4a", 0.2412, 0.6277, 0.8034], ["Ge", "4a", 0.1243, 0.7285, 0.2495], ["S", "4a", 0.0046, 0.73, 0.1295], ["S", "4a", 0.1136, 0.8131, 0.763], ["S", "4a", 0.1224, 0.2668, 0.009], ["S", "4a", 0.1225, 0.49, 0.3725], ["S", "4a", 0.1274, 0.9684, 0.3741], ["S", "4a", 0.2418, 0.7335, 0.1275]]}}, "values": {"volume_Å3_per_atom": 20.26, "density_g_per_cm3": 6.16, "formation_energy_eV_per_atom": -0.311, "band_gap_eV": 2.45, "least_direct_gap_eV": 2.45, "magnetic_order": "none"}, "measured": ["Measured at an unlisted temperature: a = 15.149 Å, b = 7.476 Å and c = 10.589 Å (Eulenberger, Monatshefte für Chemie - Chemical Monthly, 1977; COD 9009692). The relaxed volume is 1.4% larger. In the measured cell, the relaxed fractional coordinates put every atom within 0.10 Å of its measured place."], "notes_on_the_results": {"notes": ["Relaxed Ag₈GeS₆: space group Pna2_1, 60 atoms in the primitive cell, 20.26 Å³ per atom, 6.16 g/cm³", "Neighbours: Ag1 and Ag5 have 4 S (3 at 2.51 to 2.59 and 1 at 3.21 to 3.28 Å) and 2 Ag at 3.02 to 3.23 Å [AgS₄, with angles of 90 to 132°; more S from 3.68 Å]. Ag2 has 4 S at 2.60 to 2.68 Å and 4 Ag at 3.01 to 3.21 Å [AgS₄ tetrahedron, angles 96 to 119°]. Ag3 has 4 S at 2.56 to 2.95 Å and 4 Ag at 2.93 to 3.22 Å. Ag4 has 3 S (1 at 2.48, 1 at 2.52 and 1 at 2.82 Å) and 6 Ag at 3.01 to 3.37 Å. Ag6 has 4 S (3 at 2.54 to 2.61 and 1 at 3.21 Å) and 4 Ag at 3.13 to 3.23 Å. Ag7 has 4 S at 2.57 to 2.81 Å and 3 Ag (1 at 3.01, 1 at 3.02 and 1 at 3.13 Å) [AgS₄, with angles of 90 to 139°]. Ag8 has 2 S at 2.42 and 2.44 Å (174° apart) and 3 Ag (1 at 2.93, 1 at 3.02 and 1 at 3.19 Å). Ge has 4 S (1 at 2.20, 2 at 2.21 and 1 at 2.22 Å) [GeS₄ tetrahedron]. S1, S4 and S5 have 1 Ge at 2.21 to 2.22 Å and 4 Ag at 2.44 to 2.95 Å. S2 has 8 Ag (5 at 2.42 to 2.68 and 3 at 3.21 to 3.28 Å). S3 has 6 Ag at 2.51 to 2.60 Å. S6 has 1 Ge at 2.20 Å and 3 Ag (1 at 2.52, 1 at 2.56 and 1 at 2.70 Å). The shortest Ag–Ge distance is 3.70 Å.", "DFT ends in this structure both from the starting structure and from a learned potential's guess. Those two relaxations were in r²SCAN, from whose result r²SCAN0 went on.", "Formation energy: −0.311 eV per atom, from fcc Ag (space group Fm-3m), Ge (space group Fd-3m) and orthorhombic S₈ (space group Fddd).", "Magnetism: no moments.", "r²SCAN had relaxed the crystal to 20.13 Å³ per atom.", "Band gap (r²SCAN0): 2.45 eV, direct, at Γ. On this structure r²SCAN's gap is 0.92 eV, and direct. r²SCAN0 is meant for wide gaps. In our tests, those that it put under 5 eV were 0.8 eV too wide on average."]}, "run_times": {"this_calculation": ["The learned potential PET-MAD, first guess at the structure, which DFT may not use (60 atoms): 21 s on 4 vCPUs (AMD EPYC).", "r²SCAN single point, 6 runs (60 atoms): from 39 s (32 k-points) to 88 s (12 k-points, spin-polarised) on 16 vCPUs, summing to 6.4 min.", "r²SCAN single point (60 atoms, 4 k-points): 26 s on 4 vCPUs (AMD EPYC).", "r²SCAN relaxation, 2 runs (60 atoms): 56 s (12 k-points, 6 steps) and 80 s (16 k-points, 7 steps) on 16 vCPUs (AMD EPYC).", "r²SCAN0 single point, 2 runs (60 atoms, 4 k-points): 75 s to 3.5 min each on 32 vCPUs.", "r²SCAN0 single point (60 atoms, 4 k-points): 6.6 min on 32 vCPUs (AMD EPYC).", "r²SCAN0 relaxation (60 atoms, 4 k-points, 7 steps): 3.3 min on 32 vCPUs (AMD EPYC).", "r²SCAN single point with band energies, 2 runs (60 atoms, 16 k-points): 94 s (bands at 4 k-points) and 5.5 min (bands at 42 k-points) on 16 vCPUs (AMD EPYC).", "r²SCAN0 single point with band energies (60 atoms, 4 k-points, bands at 1 k-point): 5.2 min on 32 vCPUs (Intel Xeon).", "Together these used 15 vCPU-hours."]}}